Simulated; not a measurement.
{"formula": "Cu2TiS3", "space_group": "C2/m", "property": "electric field gradients and quadrupole couplings", "method": {"name": "r²SCAN", "program": "dft", "known_error": "In our tests on 74 crystals, 83 quadrupole couplings of various elements lay typically 10% from the measured ones, and within 25% four times in five, though small ones can be far off."}, "notes": ["The gradients are for atoms at rest. Vzz is the tensor's principal value of largest size. A coupling is the size of eQVzz/h, for the isotope's tabulated quadrupole moment Q (Stone, IAEA, INDC(NDS)-0833, 2021). A site's number counts its element's sites in the structure's order.", "The remaining notes are on the crystal's structure and ground state.", "r²SCAN puts Cu's and Ag's filled d levels too high, so such a compound's gap is typically 0.6 to 1.1 eV too narrow, and can close."], "values": {"sites": {"Cu1": {"Vzz_1e21_V_per_m2": 3.62, "asymmetry": 0.11, "Vzz_axis": "towards a neighbouring S", "isotope": "63Cu", "quadrupole_coupling_size_MHz": 19.3, "highest_NQR_line_MHz": 9.65}, "Cu2": {"Vzz_1e21_V_per_m2": -4.25, "asymmetry": 0.51, "Vzz_axis": "towards a neighbouring S", "isotope": "63Cu", "quadrupole_coupling_size_MHz": 22.6, "highest_NQR_line_MHz": 11.8}, "Ti": {"Vzz_1e21_V_per_m2": -3.48, "asymmetry": 0.28, "isotope": "49Ti", "quadrupole_coupling_size_MHz": 20.8, "highest_NQR_line_MHz": 4.42}, "S1": {"Vzz_1e21_V_per_m2": 3.97, "asymmetry": 0.34, "isotope": "33S", "quadrupole_coupling_size_MHz": 6.67, "highest_NQR_line_MHz": 3.4}, "S2": {"Vzz_1e21_V_per_m2": -4.3, "asymmetry": 0.51, "isotope": "33S", "quadrupole_coupling_size_MHz": 7.22, "highest_NQR_line_MHz": 3.76}, "S3": {"Vzz_1e21_V_per_m2": -5.39, "asymmetry": 0.56, "isotope": "33S", "quadrupole_coupling_size_MHz": 9.05, "highest_NQR_line_MHz": 4.76}}}, "structure": {"cell": {"a": 17.871, "b": 3.605, "c": 6.39, "beta": 93.38}, "sites": [["Cu", "4i", 0.0383, 0, 0.1761], ["Cu", "4i", 0.2952, 0, 0.5455], ["Ti", "4i", 0.3513, 0, 0.946], ["S", "4i", 0.0917, 0, 0.8541], ["S", "4i", 0.2424, 0, 0.2132], ["S", "4i", 0.4179, 0, 0.6464]], "relaxed_in": "r²SCAN", "starting_structure": "a calculated one from the Alexandria database"}, "ground_state": {"method": "r²SCAN", "program": "dft", "energy_above_hull_meV_per_atom": 20, "magnetic_order": "none"}, "notes_on_the_results": {"notes": ["By Löwdin's projections, Cu1's d orbitals hold 9.70 electrons, and dxy + dx²−y² − (dxz + dyz)/2 − dz² is +0.05, with z along the axis of Vzz; Cu2's d orbitals hold 9.76 electrons, and dxy + dx²−y² − (dxz + dyz)/2 − dz² is +0.03, with z along the axis of Vzz. These counts move charge from anions to cations, so they compare only between sites with like neighbours, and to about 0.03 electron. A positive imbalance makes Vzz more positive, but uneven p orbitals, which aren't counted, often outweigh it."]}, "run_times": {"this_property": ["r²SCAN single point with electric field gradients (12 atoms, 200 k-points): 20 s on 4 vCPUs (AMD EPYC).", "r²SCAN single point (12 atoms, 200 k-points): 28 s on 4 vCPUs (AMD EPYC).", "Together these used 3.2 vCPU-minutes."]}}